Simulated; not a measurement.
{"formula": "BaMg9Au3", "space_group": "C2/m", "property": "plasma frequency and Fermi velocity", "method": {"name": "r²SCAN", "program": "The DFT code and BoltzTraP2 26.3.1", "known_error": "In our tests on 28 metals, its plasma frequencies missed the measured ones by 13% in the median and were mostly too high, most of all in the magnets Fe and FeSn, at 1.7 and 2.6 times the measured."}, "notes": ["BoltzTraP2 interpolated the bands from 4599 irreducible k-points. The sums over the Fermi surface are at 300 K, without spin–orbit coupling. The plasma frequency is Drude's, unscreened. All electrons are taken to have one mean free path λ, which isn't calculated. Correlations that make electrons heavier are left out."], "values": {"plasma_frequency_eV": 4.02, "rms_fermi_velocity_1e5_m_per_s": 5.43, "resistivity_times_mean_free_path_1e-16_ohm_m2": 18.1, "lowest_plasma_frequency_eV": 3.7, "highest_plasma_frequency_eV": 4.43, "resistivity_times_mean_free_path_along_best_axis_1e-16_ohm_m2": 15.7, "resistivity_times_mean_free_path_along_worst_axis_1e-16_ohm_m2": 20.8}, "structure": {"cell": {"a": 5.645, "b": 14.567, "c": 7.373, "beta": 109.02}, "sites": [["Ba", "2a", 0, 0, 0], ["Mg", "2c", 0, 0, 0.5], ["Mg", "8j", 0.0905, 0.386, 0.2216], ["Mg", "8j", 0.1504, 0.1812, 0.3379], ["Au", "2d", 0, 0.5, 0.5], ["Au", "4e", 0.25, 0.25, 0]], "relaxed_in": "r²SCAN", "starting_structure": "a calculated one from the Alexandria database"}, "ground_state": {"method": "r²SCAN", "program": "dft", "energy_above_hull_meV_per_atom": 86, "magnetic_order": "none"}, "notes_on_the_results": {"notes": ["The plasma frequency is 4.43 eV at 4° from the normal to the bc plane, 3.89 at 4° from c and 3.70 along b, with a root mean square of 4.02. On their own k-mesh, these sums have 0.46 states per eV and atom at the Fermi level.", "The resistivity times λ is 15.7 × 10⁻¹⁶ Ω m² at 13° from the normal to the bc plane, 18.4 at 13° from c and 20.8 along b, with a harmonic mean of 18.1."]}, "run_times": {"this_property": ["r²SCAN single point with band energies, 13 runs (13 atoms, 192 k-points): from 15 s (bands at 223 k-points) to 69 s (bands at 1,149 k-points) on 16 vCPUs, summing to 6.8 min.", "BoltzTraP2, band interpolation and Boltzmann transport, 4 runs (13 atoms, 7 bands): from 5 s (97 irreducible k-points) to 16 s (1,646 irreducible k-points) on 4 vCPUs (AMD EPYC), summing to 33 s.", "BoltzTraP2, band interpolation and Boltzmann transport (13 atoms, 7 bands, 4,599 irreducible k-points): 80 s on 32 vCPUs (AMD EPYC).", "Together these used 2.6 vCPU-hours."]}}